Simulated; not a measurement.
{"formula": "ScCu", "space_group": "Pm-3m", "property": "relaxed structure and ground state", "method": {"name": "RPBE", "program": "dft", "in_general": "The crystal is relaxed with density functional theory in a plane-wave PAW code, using RPBE, a GGA functional, with spin. DFT starts from a learned potential's guess (PET-MAD or PET-OMat) where that lies near the starting structure, and from the starting structure too where the guess goes far. A few collinear magnetic orders are tried wherever a moment survives, and the relaxation keeps the starting symmetry unless such an order lowers it. All this is at 0 K, for perfectly ordered crystals, without zero-point energy, spin–orbit coupling, a Hubbard U or long-range dispersion forces."}, "structure": {"cell": {"a": 3.297}, "sites": [["Sc", "1a", 0, 0, 0], ["Cu", "1b", 0.5, 0.5, 0.5]], "relaxed_in": "RPBE", "starting_structure": "a measured one from the Crystallography Open Database", "before_relaxation": {"space_group": "Pm-3m", "cell": {"a": 3.256}, "sites": [["Sc", "1a", 0, 0, 0], ["Cu", "1b", 0.5, 0.5, 0.5]]}}, "values": {"volume_Å3_per_atom": 17.91, "density_g_per_cm3": 5.03, "formation_energy_eV_per_atom": -0.279, "band_gap_eV": 0.0, "magnetic_order": "none"}, "measured": ["Measured at an unlisted temperature: a = 3.256 Å (Transactions of the Metallurgical Society of AIME 224, 1082, 1962; COD 1523972). The relaxed volume is 3.8% larger."], "notes_on_the_results": {"notes": ["Relaxed ScCu: space group Pm-3m, 2 atoms in the primitive cell, 17.91 Å³ per atom, 5.03 g/cm³", "Neighbours: Sc has 8 Cu at 2.85 Å and 6 Sc at 3.30 Å. Cu has 8 Sc at 2.85 Å and 6 Cu at 3.30 Å.", "Formation energy: −0.279 eV per atom, from hcp Sc (space group P6_3/mmc, ferromagnetic in RPBE, unlike the real metal) and fcc Cu (space group Fm-3m).", "Magnetism: no moments. No lower state came from starting with parallel or opposed spins.", "Band gap (RPBE): none, so it is a metal. The density of states at the Fermi level, averaged over about 0.1 eV, is 0.69 per eV per atom."]}, "run_times": {"this_calculation": ["RPBE single point, 9 runs: from 3 s (2 atoms, 1,458 k-points, light settings) to 10 s (4 atoms, 1,024 k-points, spin-polarised, light settings) on 4 vCPUs (Intel Xeon), summing to 53 s.", "RPBE relaxation, 2 runs (2 atoms): 7 s (2,916 k-points, 5 steps) and 7 s (5,488 k-points, 4 steps) on 4 vCPUs (Intel Xeon).", "RPBE single point with band energies (2 atoms, 1,372 k-points, bands at 204 k-points): 6 s on 4 vCPUs (Intel Xeon).", "Together these used 4.9 vCPU-minutes."]}}